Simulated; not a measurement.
{"formula": "Tb2Ti2O5S2", "space_group": "I4/mmm", "property": "point defect", "of": {"defect": "N on O's site", "site": ["O", "8g", 0, 0.5, 0.099]}, "method": {"name": "DD-RSH-CAM supercell at one k-point, with the atoms held where r²SCAN left them after a search in PBEsol, and corrected for its size", "program": "VASP 6.6.1, with our DFT code for the band gap and the permittivities, and pydefect 0.10.1 for the correction", "known_error": "Four deep acceptors' levels were 0.4 to 1.2 eV deeper than measured."}, "notes": ["Charges from +1 to −1 were calculated, in a supercell of 99 atoms whose images lie 11.3 Å apart. There, at one mean-value k-point, away from Γ, VASP relaxed eleven defect structures with PBEsol, and then, with r²SCAN, the best at each charge that the defect held. A relaxation stops, often at its first step in the second functional, once it is predicted to gain under 4 meV more in the first or 8 meV in the second, and that gain is counted. One that runs out of steps may have up to 50 meV left. The size correction (after Kumagai and Oba) uses a static permittivity of 24 to 42 by axis. Of two sites it is on the one that is lowest at a charge of −1, by 0.04 eV in PBEsol. Its other charges were started only there, and on another site its levels may differ.", "A real Tb ion may take a hole itself, and turn tetravalent, so a state or level that has holes on other atoms may not be real.", "Only the nearest neighbours are listed, so longer bonds may be left out.", "The remaining notes are on the crystal's structure and ground state.", "Tb is calculated as trivalent, with its 4f electrons held in the core, so their moment and levels are left out. Its PAW file is pslibrary's, regenerated with an added f projector that was set by agreement with VASP.", "Tb's filled 4f level can really lie above the anions' bands, and narrow the gap greatly."], "structure": {"cell": {"a": 3.778, "c": 22.951}, "sites": [["Tb", "4e", 0, 0, 0.3339], ["Ti", "4e", 0, 0, 0.0783], ["O", "2a", 0, 0, 0], ["O", "8g", 0, 0.5, 0.099], ["S", "4e", 0, 0, 0.2046]], "relaxed_in": "r²SCAN", "starting_structure": "a measured one from the Crystallography Open Database"}, "values": {"host_band_gap_eV": 2.62, "stable_charges": [0, -1], "further_charges_may_be_stable": true, "transition_levels": [{"charges": "0/-1", "above_valence_band_eV": 0.25, "below_conduction_band_eV": 2.37}]}, "ground_state": {"method": "r²SCAN", "program": "our DFT code", "energy_above_hull_meV_per_atom": 0, "magnetic_order_without_4f_moments": "none"}, "notes_on_the_results": {"notes": ["VASP then ran DD-RSH-CAM on three of the defect's structures and on the perfect cell, with the atoms held. Those are the states that were stable in r²SCAN or might become so, and the hybrid hasn't tested any other charge. The valence-band top is the perfect cell's highest level, moved by r²SCAN's step from its k-point to the true top, and the gap of 2.6 eV is DD-RSH-CAM's by our DFT code. The 4f electrons of Tb are held in the core, so any band edge, level or trapping that they would bring is left out. DD-RSH-CAM's share of exact exchange falls from 100% at short range to 16% at long range, which is the inverse of the crystal's electronic permittivity, and is half way between at 0.4 Å. Where a band edge is made of d levels whose shell isn't full, DD-RSH-CAM's gap can be far too wide: by 1 to 3 eV in the monoxides from MnO to NiO (Liu et al., 2020, J. Phys.: Condens. Matter 32, 015502). In our tests it is 0.7 eV too wide in TiO₂, whose shell is empty, and in LiCoO₂, whose cobalt has no moment, it is 6.5 eV where HSE06 gives 4.2.", "As the Fermi level rises through the gap, the defect's charge goes from 0 to −1. (0/−1) lies 0.25 eV above the valence-band top and 2.37 eV below the conduction-band bottom. No positive state was found to be stable in the gap (but no starting structure put a second hole into the first one's distortion).", "Counting from the valence-band top, the study from r²SCAN's energies, in HSE06's gap of 1.9 eV, has (0/−1) at 0.10 eV. That puts (0/−1) 1.80 eV below HSE06's conduction-band bottom. That study's energy at a charge of 0 isn't plain r²SCAN's, whose self-interaction tends to spread a carrier. The trapped hole's energy is taken from its orbital, as calculated in the same structure without that carrier.", "At a charge of −1, it has 2 Ti at 1.87 Å and 2 Tb at 2.44 Å, where O had 2 Ti at 1.95 Å and 2 Tb at 2.44 Å. At a charge of 0, with one unpaired electron and 62% of the atoms' spin on two S, it has 2 Ti at 1.89 Å and 2 Tb at 2.41 Å, where O had 2 Ti at 1.95 Å and 2 Tb at 2.44 Å.", "The remaining notes are on the crystal's structure and ground state.", "At its size, the gap in r²SCAN is typically 20 to 40% too narrow, by our tests, and can be under half the real one."]}, "run_times": {"this_property": ["Our DFT code, r²SCAN DFPT permittivity and Born charges with their ground state (11 atoms, 128 k-points, 512-point k-mesh for the field's response in a reduced basis, 1,536-point k-mesh for the sum of the electric susceptibility): 3.9 min on 16 vCPUs (AMD EPYC).", "Our DFT code, RPA@r²SCAN dielectric matrix at one q-point with its ground state (11 atoms, 9 k-points, 683 empty bands, 150 eV screening cutoff): 13 s on 16 vCPUs (AMD EPYC).", "Our DFT code, DD-RSH-CAM single point (11 atoms, 147 k-points): 59 s on 16 vCPUs (AMD EPYC).", "Our DFT code, DD-RSH-CAM's screened stand-in single point with band energies (11 atoms, 147 k-points, bands at 1 k-point): 1.9 min on 16 vCPUs (AMD EPYC).", "Our DFT code, r²SCAN single point (11 atoms, 72 k-points): 11 s on 4 vCPUs (AMD EPYC).", "Our DFT code, HSE06 single point with band energies (11 atoms, 147 k-points, bands at 1 k-point): 84 s on 16 vCPUs (AMD EPYC).", "Our DFT code, r²SCAN single point with band energies (11 atoms, 144 k-points, bands at 4 k-points): 11 s on 4 vCPUs (AMD EPYC).", "Our DFT code, r²SCAN DFPT Γ-point phonons, permittivity and Born charges with their ground state (11 atoms, 128 k-points, 512-point k-mesh for the field's response in a reduced basis, 1,536-point k-mesh for the sum of the electric susceptibility): 8.1 min on 16 vCPUs (AMD EPYC).", "pydefect, finite-size charge corrections, 16 runs: 2 to 3 s each on 4 vCPUs, summing to 36 s.", "Its runs, timed or not, include those on the perfect crystal, and the semilocal search for the defect's structures."]}}